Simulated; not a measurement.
{"formula": "C24H20AsI", "space_group": "I-4", "property": "refractive index and optical absorption", "method": {"name": "r²SCAN+rVV10 by independent particles, moved to HSE06's gap, without excitons, local fields, phonons or spin–orbit coupling", "program": "dft", "known_error": "In our tests on three crystals of molecules or rare-gas atoms the refractive index was 6 to 9% too high, partly because their relaxed cells are denser than the measured ones."}, "notes": ["Local fields, which are strong in a molecule or a molecular ion, would lower the index most along its bonds, and can halve the birefringence. If p, d or f levels of I form a band edge, spin–orbit coupling mixes them, which can brighten a weak or forbidden transition, though not one that parity forbids.", "The onsets rest on HSE06's gap, which is too narrow in such crystals, and leave out excitons, which lower a real edge and so take back much of that error, or reverse it. In our two tests, that gap lay 0.3 and 0.4 eV above the measured edge of absorption.", "Coordinates of k are in the reciprocal axes of the conventional cell.", "The remaining notes are on the crystal's structure and ground state.", "In a crystal of molecules, the gap in r²SCAN+rVV10 was typically 35 to 45% narrower than by G₀W₀ in our tests.", "With spin–orbit coupling a gap in r²SCAN+rVV10 is usually too narrow, so it needn't be nearer the real one than the gap without."], "caution": "Some of these results are doubtful; see the notes after them.", "values": {"refractive_index_at_long_wavelengths": 1.88, "electronic_permittivity": 3.52, "refractive_index_at_589_nm": 1.95, "refractive_index_at_589_nm_by_polarisation": {"across c": 1.98, "along c": 1.88}, "birefringence_at_long_wavelengths": 0.08, "birefringence_at_589_nm": 0.102, "abbe_number": 15, "onset_of_direct_absorption_at_1_per_μm_eV": 3.12, "onset_above_band_gap_eV": 0.01, "onset_of_direct_absorption_at_10_per_μm_eV": 3.55, "direct_absorption_at_589_nm_per_μm": 0, "efficiency_of_an_ideal_solar_cell_0.5_μm_thick_by_direct_absorption_percent": 3.3}, "structure": {"cell": {"a": 11.993, "c": 6.676}, "sites": [["C", "8g", 0.0457, 0.2175, 0.8339], ["C", "8g", 0.0644, 0.8422, 0.2945], ["C", "8g", 0.0751, 0.105, 0.833], ["C", "8g", 0.0977, 0.2893, 0.6996], ["C", "8g", 0.1378, 0.7885, 0.423], ["C", "8g", 0.1798, 0.2494, 0.5711], ["H", "8g", 0.0228, 0.1819, 0.2932], ["H", "8g", 0.0164, 0.7504, 0.9366], ["H", "8g", 0.0731, 0.3762, 0.6932], ["H", "8g", 0.1075, 0.7216, 0.5168], ["H", "8g", 0.1947, 0.7184, 0.0359], ["As", "2a", 0, 0, 0], ["I", "2c", 0, 0.5, 0.25]], "relaxed_in": "r²SCAN+rVV10", "starting_structure": "a measured one from the Crystallography Open Database"}, "ground_state": {"method": "r²SCAN+rVV10", "program": "dft", "energy_above_hull_meV_per_atom": 183, "magnetic_order": "none"}, "notes_on_the_results": {"notes": ["Every transition is moved up by 0.67 eV, which makes the least direct gap 3.12 eV, as in HSE06. That is also its band gap, to within 0.02 eV.", "The transition across r²SCAN+rVV10's least direct gap, at the zone-boundary point k = (0.5, 0.5, 0.5), is forbidden or nearly so: its Kane energy 2|p|²/m is under 0.01 eV. The first transition at that point whose mean Kane energy is 1 eV or more lies 2.06 eV higher.", "The polarisations' onsets lie close together: their spread, from where one reaches 1 per μm to where all do, is 0.01 eV.", "Up to 10 eV, the mean ε₂, smoothed by 0.1 eV, has peaks of 1.1 at 3.5 eV, 7.9 at 5.7 eV and 1.7 at 7.3 eV.", "Sunlight (AM1.5G) offers 1.3 mA/cm² above the band gap of 3.11 eV, of which a film 500 nm thick on a mirror, with no reflection at its front, absorbs 1.3. With only the radiative loss of a perfect absorber with that gap, a film's efficiency would be 3.3%.", "Spin–orbit coupling, which is left out, narrows the least direct gap by 0.28 eV, and may move the onsets by as much.", "The remaining notes are on the crystal's structure and ground state.", "Its volume ends 6% smaller than in the measured structure from which it began. The calculation leaves out thermal and zero-point expansion."]}, "run_times": {"this_property": ["HSE06 single point with band energies (46 atoms, 24 k-points, bands at 2 k-points): 42 s on 16 vCPUs (AMD EPYC).", "r²SCAN+rVV10 single point with independent-particle optics (46 atoms, 45 k-points, 189 bands, k·p interpolation between the k-points): 42 s on 16 vCPUs (Intel Xeon).", "r²SCAN+rVV10 single point with independent-particle optics (46 atoms, 45 k-points, 1 k-point for the optics, 61 empty bands): 41 s on 16 vCPUs (Intel Xeon).", "Together these used 33 vCPU-minutes."]}}